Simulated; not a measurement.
{"formula": "RbK2NpO5", "space_group": "Immm", "property": "relaxed structure and formation energy", "method": {"name": "r²SCAN", "program": "dft", "known_error": "On compounds of Pa to Cm in our tests, with or without rVV10, it missed over 50 measured formation enthalpies by 0.07 to 0.08 eV per atom and 147 volumes by 2.2% on average."}, "notes": ["A learned potential took the relaxation's first steps, and DFT finished it. No distortion of lower symmetry was looked for, except any that an order of spins or orbitals brings, so the crystal may be unstable against one.", "The values with spin–orbit coupling rest on a further run, with no atom moved. All the others leave it out. With Pa to Cm we haven't tested the coupling's effect on the formation energy against measurement, and it can differ much between functionals and between programs.", "The hull is built from a list of measured and predicted phases of these elements, in the same method. Most of those were relaxed by a learned potential and then loosely by DFT, which in a few left the potential's cell as it was.", "In our tests the cohesive energies of Th to Cm missed by up to 1 eV per atom.", "A label such as O1 counts that element's sites, in the structure's order.", "The formation energy is relative to bcc Rb, bcc K, α-Np and O₂ molecules.", "Our list of phases has no other structure of this formula, so none was compared.", "Neptunium has no stable isotope, so this crystal is radioactive.", "Where empty 5f levels set the gap, that in r²SCAN can be far narrower than a hybrid functional's, and we haven't tested it against measurement.", "With spin–orbit coupling a gap in r²SCAN is usually too narrow, so it needn't be nearer the real one than the gap without."], "structure": {"cell": {"a": 4.338, "b": 6.308, "c": 12.246}, "sites": [["Rb", "2a", 0, 0, 0], ["K", "4j", 0.5, 0, 0.2751], ["Np", "2c", 0.5, 0.5, 0], ["O", "2d", 0.5, 0, 0.5], ["O", "8l", 0, 0.2153, 0.3862]], "relaxed_in": "r²SCAN", "before_relaxation": {"source": "a calculated one from the Alexandria database", "space_group": "Immm", "cell": {"a": 4.36, "b": 6.411, "c": 12.437}, "sites": [["Rb", "2a", 0, 0, 0], ["K", "4j", 0.5, 0, 0.2745], ["Np", "2c", 0.5, 0.5, 0], ["O", "2d", 0.5, 0, 0.5], ["O", "8l", 0, 0.2138, 0.3865]]}}, "values": {"formation_energy_eV_per_atom": -2.419, "energy_above_hull_meV_per_atom": 0, "cohesive_energy_eV_per_atom": 4.75, "band_gap_eV": 1.36, "gap_is_direct": false, "least_direct_gap_eV": 1.38, "density_g_per_cm3": 4.76, "volume_Å3_per_atom": 18.61, "magnetic_order": "none", "formation_energy_with_spin_orbit_eV_per_atom": -2.459, "band_gap_with_spin_orbit_eV": 0.97, "least_direct_gap_with_spin_orbit_eV": 1.04, "dimensions_of_bonding": 3, "is_polar": false, "nearest_neighbours_Å": {"Np–O": 1.95, "K–O": 2.67, "Rb–O": 3.14}, "neighbours": {"Rb": "10 O (8 at 3.14 and 2 at 3.15 Å)", "K": "7 O (2 at 2.67, 1 at 2.75 and 4 at 2.90 Å)", "Np": "6 O (4 at 1.95 and 2 at 2.17 Å) [NpO₆ octahedron, uneven bonds]", "O1": "2 Np at 2.17 Å (180° apart), 2 K at 2.75 Å and 2 Rb at 3.15 Å", "O2": "1 Np at 1.95 Å, 3 K (1 at 2.67 and 2 at 2.90 Å) and 2 Rb at 3.14 Å"}, "shortest_distances_of_other_pairs_Å": {"K–Np": 3.51, "Rb–Np": 3.83, "K–K": 3.88}, "lowest_mixture_of_other_formulas": [{"formula": "K5NpO6", "space_group": "C2/m", "share_of_atoms": 0.333, "formation_energy_eV_per_atom": -2.224, "structure_is_by_analogy": true}, {"formula": "K2NpO4", "space_group": "I4/mmm", "share_of_atoms": 0.292, "formation_energy_eV_per_atom": -2.722, "structure_is_from": "the Materials Project"}, {"formula": "Rb2NpO4", "space_group": "I4/mmm", "share_of_atoms": 0.292, "formation_energy_eV_per_atom": -2.708, "structure_is_from": "the Materials Project"}, {"formula": "RbO2", "space_group": "Immm", "share_of_atoms": 0.083, "formation_energy_eV_per_atom": -0.936, "structure_is_by_analogy": true}], "energy_above_that_mixture_meV_per_atom": -16}, "notes_on_the_results": {"notes": ["Through its 6 O, Np shares corners with 2 Np (Np–O–Np 180°). That count leaves out Rb and K.", "The relaxed crystal is itself among the listed phases, one from Alexandria.", "No moments survive from a start with parallel spins.", "The band gap is indirect, from a point near k = (0, 0.33, 1) to the zone-boundary point k = (0.5, 0, 0.5). The least direct gap lies at a point near k = (0, 0.61, 0). Here k is in the reciprocal axes of the conventional cell."]}, "run_times": {"relaxation_and_ground_state": ["The learned potential PET-OMat, first guess at the structure, which DFT may not use (9 atoms): 8 s on 4 vCPUs (AMD EPYC).", "r²SCAN single point, 3 runs (9 atoms): from 9 s (48 k-points) to 35 s (72 k-points, spin-polarised) on 4 vCPUs (Intel Xeon), summing to 63 s.", "r²SCAN single point (9 atoms, 72 k-points, spin-polarised): 27 s on 16 vCPUs (Intel Xeon).", "r²SCAN relaxation (9 atoms, 72 k-points, 6 steps): 43 s on 4 vCPUs (Intel Xeon).", "r²SCAN single point with band energies, 3 runs (9 atoms, 72 k-points): from 11 s (bands at 11 k-points) to 20 s (bands at 81 k-points) on 4 vCPUs (Intel Xeon), summing to 45 s.", "r²SCAN+SOC single point with band energies (9 atoms, 48 k-points, bands at 11 k-points): 49 s on 4 vCPUs (Intel Xeon).", "r²SCAN+SOC single point with band energies (9 atoms, 48 k-points, with a search for the band edges over many further k-points): 50 s on 16 vCPUs (AMD EPYC).", "Together these used 34 vCPU-minutes."]}}